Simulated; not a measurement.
{"formula": "La4Ni5Cu2", "space_group": "P2/m", "property": "optical response and colour of a metal", "method": {"name": "r²SCAN", "program": "dft", "known_error": "In our tests on 21 metals, its reflectance near 633 nm missed the measured one by 4 percentage points in the median, but by 19 to 28 in copper, TiN and AuAl₂, and in an earlier test by 38 in VN."}, "notes": ["The spectrum is that of independent particles, without local fields or spin–orbit coupling. The free electrons' damping isn't calculated, but taken as 0.1 eV. The transitions between bands are smeared by 0.1 eV, and their lifetimes, which would smooth peaks and dips, are left out.", "A reflectance is a flat surface's at normal incidence, and the colour is that of its mirror reflection in daylight. They and ε are means over polarisations. The film is free-standing and has that mean ε, and the sunlight is AM1.5G. The sphere is far smaller than the wavelength, and a value for a range is a mean over photon energy.", "r²SCAN misplaces the f levels of La, so the transitions from or to them are unreliable.", "The lowest plasmon is taken as the first energy at which ε₁ rises through zero with an ε₂ under 2, or under 5 if that zero is sharp. The strongest peak of energy loss can lie far higher. Over 8 eV ε₁ often grazes zero, so the plasmon can be many eV wide, and another zero could have counted. Its energy hasn't been tested against measurement."], "structure": {"cell": {"a": 6.806, "b": 4.003, "c": 7.967, "beta": 90.17}, "sites": [["La", "2m", 0.2237, 0, 0.608], ["La", "2m", 0.2642, 0, 0.1032], ["Ni", "1b", 0, 0.5, 0], ["Ni", "2n", 0.0543, 0.5, 0.3033], ["Ni", "2n", 0.297, 0.5, 0.834], ["Cu", "2n", 0.4183, 0.5, 0.3555]], "relaxed_in": "r²SCAN", "starting_structure": "a calculated one from the Alexandria database"}, "values": {"unscreened_plasma_energy_of_free_electrons_eV": 2.76, "least_unscreened_plasma_energy_over_polarisations_eV": 2.38, "polarisation_of_plasmon_and_onset": "in the direction in which the crystal conducts best", "lowest_plasmon_eV": 11.27, "interband_onset_eV": null, "reflectance_percent": {"450 nm": 52, "550 nm": 53, "633 nm": 53, "650 nm": 53}, "permittivity_at_633_nm": {"ε1": 3.0, "ε2": 21}, "interband_ε2": {"0.5 eV": 56, "0.75 eV": 42, "1 eV": 31, "1.25 eV": 26, "1.5 eV": 22, "2 eV": 21, "3 eV": 16, "5 eV": 7.3}, "colour_CIELAB": {"L*": 78, "a*": 0, "b*": 0, "C*": 1}, "sunlight_absorbed_by_an_opaque_piece_percent": 44, "daylight_through_a_10_nm_film_percent": 22, "width_of_hyperbolic_range_eV": 0.0, "absorption_of_a_small_sphere_in_water_um2_per_um3": {"400 to 700 nm": 14, "700 to 1350 nm": 5.3}, "mean_interband_ε2_from_800_to_2500_nm": 34}, "ground_state": {"method": "r²SCAN", "program": "dft", "energy_above_hull_meV_per_atom": 39, "magnetic_order": "none"}, "notes_on_the_results": {"notes": ["The free electrons' plasma energy is 2.76 eV (3.0 at 32° from c, 2.9 along b and 2.4 at 32° from a). The plasmon is given for light polarised in the direction in which the crystal conducts best. That polarisation's ε₁ first rises through zero at 1.55 eV, but with an ε₂ of 22 that is too damped to count as a plasmon. The lowest zero that is sharp, or has little loss, is the plasmon at 11.27 eV.", "For light polarised in the direction in which the crystal conducts best, the ε₂ of the transitions between bands is already over 1 at 0.3 eV, the lowest energy that is looked at, so no onset is given. A clear window, in which it stays under 1 just above the plasmon, is looked for only where the plasmon lies under 5 eV.", "At 633 nm, depending on the polarisation, the reflectance runs from 50 to 54%, a contrast of 4 points.", "The absorption of a small sphere of it in water has no strong, clear peak between 0.5 and 5 eV, but rises to 75 μm² per μm³ by 5 eV. The sphere's plasmon needs ε₁ near −3.5 and a small ε₂.", "From 0.44 eV to 1.54 eV, ε₁ is negative for one polarisation and positive for another, and that is the widest of several such stretches. But to count as hyperbolic it has to be larger in size than ε₂ in both, and no such range is 0.05 eV wide. Within that stretch it comes nearest at 1.16 eV, where ε is −6.0 + 27i at 23° from c and 6.5 + 32i at 23° from a."]}, "run_times": {"this_property": ["r²SCAN single point with independent-particle optics (11 atoms, 280 k-points, 140-point k-mesh for the optics, 223 bands, k·p interpolation between the k-points): 77 s on 16 vCPUs (AMD EPYC)."]}}